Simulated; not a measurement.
{"material": "amorphous Hf₅₈La₄₂ oxide", "family": "amorphous high-κ oxides", "design": {"base": "La", "second": "Hf", "second_percent": 58, "third": null, "third_percent": 0, "fourth": null, "fourth_percent": 0, "nitrogen": 0}, "nominal_atomic_percent": {"Hf": 20.79, "La": 15.05, "O": 64.16}, "method": "One cell of this glass, which learned potentials quenched from the melt and DFT then relaxed. One cell's values scatter about the glass's. Springs kept the hot anions from pairing. So fast a quench leaves more disorder than a real glass has, and the composition may really crystallise or unmix. VASP then calculated the cells in r²SCAN+rVV10 at one k-point, without spin. A cell counts as relaxed if no force is over 0.15 eV/Å. A learned potential proposes how the ions follow a strain or a field, and directions in which it slides are pinned. That can leave one cell's modulus a fifth too high. The moduli are Voigt's averages, an upper bound. Neighbours are counted within 1.32 times the cation's usual distance to its three nearest anions, and their means are over the cations. The mean bond length averages each kind of bond's median. The formation energy is from the elements' crystals and molecules, whose runs had their own cutoff and k-meshes, with no correction. The electrons' responses are plain r²SCAN's. The spectrum is of independent electrons on a finer mesh, with the empty bands raised by HSE06's shift. Tauc's line is fitted where α is 30,000 to 200,000 per cm, and no gap is given where it ends well below the cells' lowest transitions. The index is at 633 nm, from ε∞ in a finite field, with that spectrum's dispersion.", "check_against_measurements": {"summary": "Against measurements on dense films and bulk glasses of oxides and oxynitrides, this method's mean error, and its root-mean-square error in a change, were: density 1% low and 5% (45 cases); Young's modulus 18% low and 21% (29 cases); index 1% high and 3% (34 cases); dielectric constant κ 3% low and 37% (76 cases); Tauc gap 13% low and 23% (31 cases, and 1 with no value). Over amorphous materials of all sorts, they were 1% high and 2% for 50 bond lengths, and 1% high and 13% for 53 coordination numbers. No formation energy or thermal conductivity was compared.", "properties": {"density": {"bar": "met", "least_change_taken_as_resolved": "12%"}, "Young's modulus": {"bar": "missed, with an error in a change of 21% (23% among films), against a bar of 11% and 64% for predicting no change", "least_change_taken_as_resolved": "26%"}, "refractive index": {"bar": "missed, with an error in a change of 4.1% among films, against a bar of 3.5% and 19% for predicting no change", "least_change_taken_as_resolved": "7%"}, "dielectric constant κ": {"bar": "missed, with an error in a change of 37% (45% among films), against a bar of 15% and 90% for predicting no change", "least_change_taken_as_resolved": "57%"}, "Tauc gap": {"bar": "missed, with an error in a change of 23%, against a bar of 9% and 39% for predicting no change", "least_change_taken_as_resolved": "26%"}, "mean bond length": {"bar": "missed, with an error in a change of 2.7% among films, against a bar of 2% and 22% for predicting no change", "least_change_taken_as_resolved": "4%"}, "mean coordination number": {"bar": "missed, with an error in a change of 13% (15% among films), against a bar of 10% and 69% for predicting no change", "least_change_taken_as_resolved": "17%"}}}, "known_limit": "In the comparison with measurements, five of nine films with much La or Zr had a calculated κ of 1.6 to 1.8 times the measured one, though two of LaLuO₃ had a third too little. So a rise in κ that comes from adding either may not be real.", "atoms_in_the_cell": {"Hf": 21, "La": 14, "O": 63}, "density_g_per_cm3": 8.108, "youngs_modulus_gpa": 126.786, "mean_coordination": 6.629, "mean_bond_length_angstrom": 2.278, "formation_energy_ev_per_atom": -3.785, "static_dielectric_constant": 20.896, "refractive_index": 2.074, "tauc_gap_ev": 5.514, "bulk_modulus_gpa": 116.393, "shear_modulus_gpa": 48.081, "electronic_dielectric_constant": 4.18, "hse06_gap_between_levels_at_gamma_ev": 4.978, "failures": [], "structure_from_the_learned_potential": {"cubic_cell_side_angstrom": 11.17, "positions_angstrom": {"Hf": [[5.678, 1.199, 3.755], [9.9, 8.988, 3.428], [1.099, 5.604, 0.595], [10.332, 3.904, 6.588], [6.689, 3.032, 6.365], [4.043, 6.295, 3.192], [6.401, 4.219, 2.728], [8.712, 6.637, 8.626], [9.413, 0.738, 4.613], [5.565, 0.836, 8.377], [10.026, 3.697, 10.297], [2.121, 0.206, 8.158], [3.172, 7.983, 6.049], [1.721, 8.329, 2.344], [7.608, 6.898, 1.308], [1.189, 5.873, 4.687], [5.389, 6.437, 7.651], [4.783, 9.433, 2.238], [2.75, 2.935, 2.698], [1.184, 6.108, 8.133], [4.271, 0.421, 11.099]], "La": [[10.883, 9.133, 6.745], [2.183, 11.017, 4.461], [8.278, 6.162, 4.852], [7.941, 0.654, 1.179], [3.36, 7.759, 10.284], [10.488, 3.554, 2.894], [3.068, 3.061, 6.211], [10.632, 8.922, 10.442], [0.836, 0.537, 1.046], [6.824, 9.258, 10.035], [2.451, 3.095, 10.29], [6.579, 3.669, 10.127], [9.18, 0.746, 8.609], [7.106, 9.734, 5.791]], "O": [[1.231, 7.649, 0.495], [9.078, 8.349, 5.255], [2.834, 5.559, 10.68], [5.327, 0.175, 1.813], [3.778, 1.72, 4.049], [3.796, 7.625, 1.66], [4.24, 4.43, 2.507], [0.208, 10.719, 8.532], [7.334, 1.254, 5.03], [8.439, 4.89, 9.549], [3.262, 1.833, 1.048], [1.262, 1.545, 2.997], [5.84, 3.446, 4.575], [1.17, 4.553, 6.714], [1.014, 7.875, 8.995], [9.302, 8.568, 8.507], [4.031, 10.763, 8.658], [10.155, 2.937, 8.315], [7.192, 2.183, 8.195], [11.123, 9.492, 1.799], [10.941, 10.507, 4.533], [8.962, 7.345, 2.661], [2.417, 2.205, 8.3], [2.719, 10.113, 2.088], [10.326, 4.941, 0.792], [1.86, 6.19, 2.662], [4.556, 9.569, 0.059], [0.095, 2.217, 10.83], [6.522, 2.301, 2.225], [10.304, 2.439, 5.235], [5.639, 7.129, 9.459], [8.473, 7.431, 10.738], [5.077, 1.658, 6.607], [5.403, 10.347, 4.117], [6.288, 0.321, 10.409], [8.979, 10.556, 10.649], [6.538, 8.548, 1.444], [9.157, 10.968, 6.45], [8.427, 10.386, 3.46], [0.547, 4.942, 9.755], [3.327, 8.423, 4.013], [2.27, 9.668, 6.635], [8.334, 4.193, 6.273], [7.368, 6.769, 7.203], [6.656, 5.154, 0.881], [5.144, 8.032, 6.408], [0.484, 7.891, 3.913], [10.477, 5.217, 4.784], [6.855, 10.49, 7.973], [5.55, 4.436, 7.441], [1.496, 3.834, 1.392], [3.294, 6.648, 7.859], [8.291, 4.55, 3.146], [8.45, 2.494, 10.852], [1.233, 7.168, 6.297], [6.074, 6.323, 3.36], [3.32, 6.037, 5.069], [4.691, 2.137, 9.863], [1.928, 1.056, 6.243], [9.601, 1.484, 2.638], [2.289, 0.265, 10.371], [1.767, 3.95, 4.191], [10.281, 5.98, 7.606]]}}, "structure_relaxed_by_dft": {"cubic_cell_side_angstrom": 11.113, "positions_angstrom": {"Hf": [[5.636, 1.176, 3.824], [9.856, 8.94, 3.434], [1.003, 5.601, 0.497], [10.319, 3.902, 6.6], [6.689, 3.005, 6.344], [4.032, 6.272, 3.156], [6.358, 4.182, 2.732], [8.705, 6.592, 8.569], [9.383, 0.746, 4.606], [5.509, 0.794, 8.33], [9.866, 3.668, 10.281], [2.115, 0.169, 8.069], [3.198, 7.955, 6.0], [1.72, 8.283, 2.325], [7.606, 6.813, 1.328], [1.201, 5.874, 4.673], [5.384, 6.409, 7.607], [4.788, 9.355, 2.243], [2.743, 2.946, 2.65], [1.292, 6.054, 8.196], [4.242, 0.41, 11.077]], "La": [[10.854, 9.013, 6.733], [2.16, 10.992, 4.429], [8.24, 6.114, 4.837], [7.861, 0.642, 1.214], [3.335, 7.848, 10.153], [10.474, 3.534, 2.904], [3.115, 3.072, 6.138], [10.562, 8.872, 10.396], [0.781, 0.501, 1.052], [6.828, 9.179, 10.015], [2.335, 3.014, 10.189], [6.453, 3.672, 10.057], [9.123, 0.699, 8.569], [7.093, 9.633, 5.794]], "O": [[1.258, 7.62, 0.46], [9.058, 8.28, 5.244], [2.573, 5.582, 10.163], [5.284, 0.169, 1.849], [3.732, 1.738, 4.018], [3.781, 7.562, 1.598], [4.229, 4.416, 2.457], [0.207, 10.672, 8.481], [7.346, 1.322, 5.015], [8.334, 4.859, 9.479], [3.208, 1.834, 1.021], [1.222, 1.593, 2.945], [5.763, 3.485, 4.603], [1.227, 4.515, 6.768], [0.998, 7.882, 8.907], [9.188, 8.56, 8.476], [4.004, 10.608, 8.618], [10.081, 2.9, 8.312], [7.116, 2.149, 8.167], [11.063, 9.414, 1.792], [10.905, 10.461, 4.508], [8.958, 7.294, 2.666], [2.566, 2.146, 8.214], [2.716, 10.068, 2.048], [10.223, 4.937, 0.842], [1.842, 6.177, 2.649], [4.565, 9.51, 0.076], [0.054, 2.23, 10.834], [6.461, 2.268, 2.287], [10.258, 2.444, 5.234], [5.618, 7.094, 9.422], [8.494, 7.36, 10.706], [5.095, 1.544, 6.489], [5.371, 10.277, 4.141], [6.248, 0.294, 10.372], [8.992, 10.537, 10.664], [6.555, 8.497, 1.44], [9.114, 10.898, 6.425], [8.367, 10.321, 3.482], [0.308, 4.965, 9.71], [3.356, 8.366, 3.944], [2.281, 9.644, 6.586], [8.311, 4.174, 6.287], [7.352, 6.731, 7.149], [6.603, 5.105, 0.875], [5.173, 7.998, 6.335], [0.522, 7.884, 3.946], [10.447, 5.191, 4.79], [6.824, 10.42, 7.957], [5.493, 4.394, 7.422], [1.572, 3.915, 1.306], [3.336, 6.724, 7.796], [8.256, 4.538, 3.111], [8.303, 2.485, 10.84], [1.288, 7.119, 6.305], [6.065, 6.309, 3.336], [3.332, 6.002, 5.047], [4.65, 2.092, 9.835], [1.85, 1.084, 6.196], [9.564, 1.464, 2.629], [2.259, 0.249, 10.293], [1.759, 3.945, 4.155], [10.268, 5.983, 7.545]]}}, "run_times": ["melt and quench on the learned potential PET-MAD-S 1.6 (with VASP's single points, to correct its pressure), 6 runs (98 to 103 atoms): 3,716 to 6,586 s each on 4 vCPUs (AMD EPYC, Intel Xeon).", "r²SCAN+rVV10 relaxation in VASP, 6 runs (98 to 103 atoms): 702 to 4,659 s each on 16 vCPUs (AMD EPYC, Intel Xeon).", "r²SCAN response to a field in VASP, 4 runs (98 to 103 atoms): 1,738 to 3,389 s each on 16 vCPUs (AMD EPYC, Intel Xeon).", "r²SCAN+rVV10 force constants in VASP, 4 runs (98 to 103 atoms): 907 to 2,552 s each on 16 vCPUs (AMD EPYC).", "r²SCAN+rVV10 elastic constants in VASP, 6 runs (98 to 103 atoms): 1,480 to 4,938 s each on 16 vCPUs (AMD EPYC, Intel Xeon).", "HSE06 levels in VASP, 4 runs (98 to 103 atoms): 371 to 561 s each on 16 vCPUs (AMD EPYC, Intel Xeon).", "r²SCAN optical spectrum in VASP, 4 runs (98 to 103 atoms): 807 to 1,834 s each on 16 vCPUs (AMD EPYC)."]}